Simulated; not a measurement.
{"formula": "CrGe2F6", "space_group": "C2/c", "property": "band gap", "method": {"name": "HSE06, without phonons or spin–orbit coupling", "program": "dft", "known_error": "In our tests on 44 magnetic insulators of 3d metals, HSE06 missed the measured gap, mostly an edge of absorption, by 0.7 eV on average, and was usually too wide."}, "notes": ["Excitations within a partly filled d shell can absorb light far below this gap.", "Coordinates of k are in the reciprocal axes of the conventional cell.", "The remaining notes are on the crystal's structure and ground state.", "r²SCAN+U+rVV10 can choose the wrong magnetic order, or give one to a crystal that really has none."], "caution": "The crystal's structure or ground state is in some doubt; see the notes after the results.", "values": {"band_gap_eV": 3.61, "gap_type": "indirect", "valence_top_at": "zone-boundary point k = (0.5, 0.5, 0)", "conduction_bottom_at": "zone-boundary point k = (0, 0, 0.5)", "least_direct_gap_eV": 3.67, "least_direct_gap_at": "zone-boundary point k = (0, 0, 0.5)", "sizes_of_the_largest_moments_within_atomic_spheres_μB": {"Cr": 3.15}}, "structure": {"cell": {"a": 9.329, "b": 10.723, "c": 5.35, "beta": 108.26}, "sites": [["Cr", "4e", 0, 0.0852, 0.25], ["Ge", "8f", 0.1483, 0.3738, 0.1315], ["F", "8f", 0.1173, 0.3457, 0.4515], ["F", "8f", 0.1267, 0.0712, 0.6209], ["F", "8f", 0.1467, 0.1998, 0.1011]], "relaxed_in": "r²SCAN+U+rVV10 (U = 1 eV on Cr)", "starting_structure": "a calculated one from the Alexandria database"}, "ground_state": {"method": "r²SCAN+U+rVV10", "program": "dft", "energy_above_hull_meV_per_atom": 176, "band_gap_eV": 1.91, "magnetic_order": "antiferromagnetic"}, "notes_on_the_results": {"notes": ["The remaining notes are on the crystal's structure and ground state.", "The crystal's relaxation moved far from the starting structure.", "Another structure of this formula, one from Alexandria in space group P-1, lies 45 meV per atom below the crystal."]}, "run_times": {"this_property": ["HSE06 single point with band energies (18 atoms, 36 k-points, bands at 4 k-points, spin-polarised): 72 s on 16 vCPUs (AMD EPYC)."]}}